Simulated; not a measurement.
{"formula": "Ba2CrTe3", "space_group": "Pnma", "property": "magnetic ground state among collinear orders", "method": {"name": "r²SCAN+rVV10", "program": "dft", "known_error": "On metals of V to Ni other than oxides and halides in our tests, it told rightly whether a magnet has a net moment or is an antiferromagnet in 82 of 96, made strong magnets' net moments 14% too large on average, and gave moments to 13 of 22 that have no magnetic order. Its competing phases and elements may have used any of our builds. Put on one zero, their energies agreed within 0.13 meV per atom in nine of ten, but about one magnetic run in fifty ended in another state."}, "notes": ["The moments are spins alone, and a site's is that within a sphere whose radius is about 0.4 of its atom's shortest bond.", "A label such as Te1 counts that element's sites, in the structure's order.", "The values with spin–orbit coupling rest on a further run, with no atom moved and the spins started along c. All the others leave it out.", "The polarisation is averaged over about 0.1 eV.", "r²SCAN+rVV10 can give a metal moments that are too large, or that the real one lacks, and can choose the wrong order.", "r²SCAN puts the magnetic metals Cr, Fe and Co too low in energy beside many of their compounds, so this crystal's energy above the hull may be too high."], "caution": "Some of these results are doubtful; see the notes after them.", "values": {"magnetic_order": "ferromagnetic", "kind_of_order_is_decided_in_this_method": true, "net_moment_μB_per_formula_unit": 4.0, "magnetisation_T": 0.22, "site_moments_μB": {"Cr": 3.65, "Te1": -0.04, "Te2": -0.05, "Te3": -0.08}, "spin_polarisation_at_fermi_level_percent": 100, "whole_band_gap_of_the_insulating_spin_eV": 2.2, "with_spin_orbit": {"sizes_of_spin_moments_μB": {"Cr": 3.66}, "net_spin_moment_μB_per_formula_unit": 4.02}, "without_it_on_the_same_k_points": {"sizes_of_spin_moments_μB": {"Cr": 3.65}, "net_spin_moment_μB_per_formula_unit": 4.0}, "list_of_orders": [{"order": "parallel spins", "energy_meV_per_magnetic_atom": 0}, {"order": "spins opposed in none of the Cr–Cr pairs at 4.80 Å, none at 5.93 Å and all at 6.58 Å", "energy_meV_per_magnetic_atom": 7.0}, {"order": "spins opposed in none of the Cr–Cr pairs at 4.80 Å, none at 5.93 Å and half at 6.58 Å", "energy_meV_per_magnetic_atom": 19.2}, {"order": "spins opposed in none of the Cr–Cr pairs at 4.80 Å, all at 5.93 Å and half at 6.58 Å", "energy_meV_per_magnetic_atom": 31}, {"order": "spins opposed in all of the Cr–Cr pairs at 4.80 Å, half at 5.93 Å and all at 6.58 Å", "energy_meV_per_magnetic_atom": 124}]}, "structure": {"cell": {"a": 9.648, "b": 4.794, "c": 18.691}, "sites": [["Ba", "4c", 0.092, 0.25, 0.2109], ["Ba", "4c", 0.2483, 0.25, 0.9566], ["Cr", "4c", 0.1244, 0.25, 0.6307], ["Te", "4c", 0.1742, 0.25, 0.773], ["Te", "4c", 0.3791, 0.25, 0.5693], ["Te", "4c", 0.4977, 0.25, 0.1011]], "relaxed_in": "r²SCAN+rVV10", "starting_structure": "a guess, made by putting other elements into another crystal's structure, and relaxing or resizing it with learned potentials"}, "ground_state": {"method": "r²SCAN+rVV10", "program": "dft", "energy_above_hull_meV_per_atom": 88}, "notes_on_the_results": {"notes": ["By their coarse meshes of k-points, the list's energies can be several meV off.", "This is the lowest state found from ten collinear starts. The list's distances and energies, per Cr, are from rougher runs with fewer k-points, on the structure relaxed from parallel spins. With the two compared states relaxed and with the full k-points, the best other state lies 6.3 meV per Cr higher. The list leaves out further states, from +40 up.", "It is a half-metal, with its gap in the minority spin."]}}